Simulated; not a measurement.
{"formula": "Cs2Pt3Se4", "space_group": "Fmmm", "property": "Seebeck coefficient against doping and temperature", "of": {"carriers": "electrons"}, "method": {"name": "Boltzmann equation at a constant relaxation time, on r²SCAN's bands with spin–orbit coupling and without rVV10", "program": "The DFT code and BoltzTraP2 26.3.1", "known_error": "In our only tests with gaps over 1 eV in r²SCAN, on three oxides and TiCoSb, whose gaps reach 2.2 eV, it fell short of all 14 measured coefficients, typically by a third."}, "notes": ["BoltzTraP2 interpolated the bands from 157 k-points that symmetry leaves distinct, and misses further points near the edges by about 4 meV.", "Each mass is that of one parabolic band with as many electrons and the same conductivity or Seebeck coefficient.", "The values without an axis are for grains of all orientations side by side.", "While one sign of carrier conducts, the coefficient depends on how the relaxation time changes with energy, and not on its length. The second set of values has scattering in proportion to the density of states, which in doped crystals missed measurements by more, nearly always falling short, and sometimes had the wrong sign.", "The highest power factor is sought among the dopings of 10¹⁷ to 10²¹ per cm³ that give the coefficient the carriers' own sign, and leave the Fermi level within 0.5 eV of the gap.", "Doping only moves the Fermi level in the static crystal's bands, which is crude at 10²¹ per cm³. Phonon drag and polarons are left out, and whether the crystal can be so doped or so heated isn't calculated.", "The remaining notes are on the crystal's structure and ground state.", "The gap in r²SCAN+rVV10 is typically 20 to 30% too narrow, by our tests."], "caution": "Some of these results are doubtful; see the notes after them.", "values": {"net_doping_per_cm3": [1e+18, 1e+19, 1e+20, 1e+21], "seebeck_coefficient_microvolt_per_K": {"300 K": [-639, -442, -252, -88], "600 K": [-718, -520, -322, -129], "900 K": [-748, -552, -354, -156]}, "seebeck_coefficient_with_scattering_by_density_of_states_microvolt_per_K": {"300 K": [-555, -358, -178, -69], "600 K": [-667, -469, -275, -100], "900 K": [-704, -515, -318, -126]}, "seebeck_coefficient_by_axis_microvolt_per_K": {"a": {"300 K": [-617, -420, -231, -79], "600 K": [-705, -507, -311, -124], "900 K": [-744, -547, -349, -155]}, "b": {"300 K": [-677, -479, -283, -95], "600 K": [-735, -537, -338, -138], "900 K": [-759, -565, -367, -167]}, "c": {"300 K": [-660, -463, -271, -96], "600 K": [-726, -528, -330, -128], "900 K": [-746, -550, -351, -147]}}, "conductivity_over_relaxation_time_1e18_per_ohm_m_s": {"300 K": [0.026, 0.26, 2.5, 22], "600 K": [0.021, 0.21, 2.1, 19], "900 K": [0.017, 0.17, 1.7, 15]}, "conductivity_over_relaxation_time_by_axis_1e18_per_ohm_m_s": {"a": {"300 K": [0.044, 0.44, 4.1, 29], "600 K": [0.031, 0.31, 3.0, 25], "900 K": [0.024, 0.24, 2.3, 20]}, "b": {"300 K": [0.014, 0.14, 1.5, 16], "600 K": [0.014, 0.14, 1.4, 13], "900 K": [0.012, 0.12, 1.2, 11]}, "c": {"300 K": [0.02, 0.2, 2.1, 21], "600 K": [0.019, 0.19, 1.9, 17], "900 K": [0.015, 0.15, 1.5, 14]}}, "undoped_seebeck_coefficient_microvolt_per_K": {"900 K": -286}, "undoped_seebeck_coefficient_with_scattering_by_density_of_states_microvolt_per_K": {"900 K": 319}, "undoped_seebeck_coefficient_by_axis_microvolt_per_K": {"a": {"900 K": -559}, "b": {"900 K": 21}, "c": {"900 K": -269}}, "undoped_conductivity_over_relaxation_time_1e18_per_ohm_m_s": {"900 K": 0.0013}, "undoped_conductivity_over_relaxation_time_by_axis_1e18_per_ohm_m_s": {"a": {"900 K": 0.0014}, "b": {"900 K": 0.0012}, "c": {"900 K": 0.0011}}, "undoped_carriers_of_each_sign_per_cm3": {"900 K": 4.6e+16}, "fermi_level_above_the_conduction_band_bottom_eV": {"300 K": [-0.12, -0.06, 0.0, 0.1], "600 K": [-0.31, -0.19, -0.07, 0.08], "900 K": [-0.52, -0.34, -0.16, 0.04]}, "conductivity_mass_in_electron_masses": {"300 K": [1.1, 1.1, 1.1, 1.3], "600 K": [1.3, 1.3, 1.3, 1.5], "900 K": [1.6, 1.6, 1.7, 1.9]}, "seebeck_mass_in_electron_masses": {"300 K": [3.1, 3.1, 3.2, 3.1], "600 K": [2.9, 2.9, 2.8, 2.5], "900 K": [2.4, 2.4, 2.4, 2.1]}, "highest_power_factor_over_relaxation_time_1e10_W_per_m_K2_s": {"300 K": 22, "600 K": 35, "900 K": 38}, "doping_at_that_power_factor_per_cm3": {"300 K": 4e+20, "600 K": 5e+20, "900 K": 7e+20}, "seebeck_coefficient_at_that_power_factor_microvolt_per_K": {"300 K": -148, "600 K": -180, "900 K": -192}, "gap_of_these_bands_eV": 1.45}, "structure": {"cell": {"a": 6.613, "b": 11.379, "c": 13.627}, "sites": [["Cs", "8i", 0, 0, 0.3525], ["Pt", "4a", 0, 0, 0], ["Pt", "8e", 0.25, 0.25, 0], ["Se", "16m", 0, 0.1674, 0.1157]], "relaxed_in": "r²SCAN+rVV10", "starting_structure": "a calculated one from the Materials Project"}, "ground_state": {"method": "r²SCAN+rVV10", "program": "dft", "energy_above_hull_meV_per_atom": 0, "magnetic_order": "none"}, "notes_on_the_results": {"notes": ["The bands have a gap of 1.45 eV, against a gap of 1.47 eV without spin–orbit coupling.", "Within 0.3 eV of their bottom, the conduction bands have minima at a point near k = (0.42, 0, 1) (2 valleys), at a point near k = (0, 0.75, 1) (2 valleys, 0.03 eV higher) and at the zone-boundary point k = (0, 1, 0) (one valley, 0.20 eV higher). Here k is in the reciprocal axes of the conventional cell. Valleys with a barrier of under 15 meV between them count as one.", "The undoped values hang on the gap, and the coefficient above all on the assumption that electrons and holes have the same relaxation time. At 900 K the two sets disagree even in its sign, so the bands alone don't settle it. At 900 K they hold only for a perfect crystal, since a real one's defects can outnumber so few carriers. At 300 and 600 K the gap is too wide for the sums to give them."]}, "run_times": {"this_property": ["r²SCAN single point, 2 runs (9 atoms): 9 s (32 k-points) and 20 s (189 k-points) on 4 vCPUs (AMD EPYC).", "r²SCAN single point with band energies, 3 runs (9 atoms, 32 k-points): from 14 s (bands at 32 k-points) to 22 s (bands at 74 k-points) on 4 vCPUs (AMD EPYC), summing to 51 s.", "r²SCAN+SOC single point with band energies, 3 runs (9 atoms, 32 k-points): from 10 s (bands at 16 k-points) to 40 s (bands at 133 k-points) on 16 vCPUs (AMD EPYC), summing to 69 s.", "BoltzTraP2, band interpolation and Boltzmann transport (9 atoms, 9 bands, 157 irreducible k-points): 6 s on 4 vCPUs (AMD EPYC).", "BoltzTraP2, band interpolation and search for valleys (9 atoms, 9 bands, 157 irreducible k-points): 3 s on 4 vCPUs (AMD EPYC).", "Together these used 24 vCPU-minutes."]}}